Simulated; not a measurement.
{"formula": "Ca3Ru2Ge4", "space_group": "C2/m", "property": "orbital make-up of the electronic states", "method": {"name": "r²SCAN, with Löwdin's projections of the states", "program": "our DFT code", "known_error": "In our tests on 61 crystals, our DFT code and VASP agreed within 0.05 eV on a centre and 1 point on a share nine times in ten, but another choice of orbitals often changes a share by 10 to 60% of itself, and typically moves a centre by 0.1 eV, or by 0.3 for an early metal's d and 0.7 for a metal's p."}, "notes": ["Our DFT code projects the states on free atoms' orbitals, made orthogonal by Löwdin's method, and our own script averages over energy, so counts and shares are approximate.", "A shell's centre is the mean energy of the middle 80% of its filled states, over all its element's atoms, and its marks are the means around their 10% and 90% points. Its count includes its share of the bonds, so a formally empty shell has one too.", "Energies are from the Fermi level, and states are counted down to −12 eV, or −17 for Ge 4s and Ge 4p. A shell may have gaps between its marks, so its centre is a mean and needn't be a level. Weight in a distant band can pull a mark far out, and the centre too.", "Densities of states are of both spins, and are converged to about 5%, except beside narrow peaks and in dips. Those at the Fermi level are averaged over about 0.1 eV, so beside a steep edge they take in its tail.", "The rest of the states lies in shells that aren't named, such as most elements' outer s, or in no orbital, as between the atoms. Most metals' empty p shells aren't projected on, so their neighbours' counts and shares take in part of that weight.", "The empty d shell of Ca is projected on for the shares, and not for the counts.", "The d shell of Ca is wide enough to take in part of the neighbours' states, so its weight at the Fermi level can be too high."], "values": {"filled_shells": {"Ru 4d": {"electrons_per_atom": 7.6, "centre_eV": -2.28, "lower_mark_eV": -4.4, "upper_mark_eV": -0.7}, "Ge 4s": {"electrons_per_atom": 1.5, "centre_eV": -8.71, "lower_mark_eV": -10.2, "upper_mark_eV": -4.5}, "Ge 4p": {"electrons_per_atom": 3.1, "centre_eV": -2.83, "lower_mark_eV": -5.1, "upper_mark_eV": -0.8}}, "states_at_the_fermi_level_per_eV_per_atom": 0.43, "mean_states_per_eV_per_atom_in_ranges_from_the_fermi_level": {"−1.5 to 0 eV": 0.6, "−0.3 to 0 eV": 0.4, "0 to 0.3 eV": 0.48, "0 to 1.5 eV": 0.45}, "shares_at_the_fermi_level_percent": {"Ru 4d": 37, "Ge 4p": 30, "Ca 3d": 21, "Ge 4s": 5, "the rest": 7}, "states_at_the_fermi_level_per_eV_per_atom_of_its_element": {"Ca 3d": 0.27, "Ru 4d": 0.7, "Ge 4s": 0.048, "Ge 4p": 0.29}}, "structure": {"cell": {"a": 11.116, "b": 4.261, "c": 8.256, "beta": 107.56}, "sites": [["Ca", "2a", 0, 0, 0], ["Ca", "4i", 0.3853, 0, 0.3068], ["Ru", "4i", 0.3111, 0, 0.6422], ["Ge", "4i", 0.1081, 0, 0.4105], ["Ge", "4i", 0.2839, 0, 0.9216]], "relaxed_in": "r²SCAN", "starting_structure": "a calculated one, made by putting other elements into a structure from the Materials Project or the Crystallography Open Database and relaxing it with the learned potential PET-OMat"}, "ground_state": {"method": "r²SCAN", "program": "our DFT code", "energy_above_hull_meV_per_atom": 49, "magnetic_order": "none"}, "notes_on_the_results": {"notes": ["Within 1.5 eV of the Fermi level the density of states, per eV and atom and averaged over about 0.1 eV, is highest (0.82) at −0.60 eV. Within 1.5 eV of the Fermi level it is lowest (0.30) at +0.75 eV."]}, "run_times": {"this_property": ["Our DFT code, r²SCAN single point with density of states, 2 runs (9 atoms, 405 k-points, 2,601-point k-mesh for the density of states): 47 to 50 s each on 16 vCPUs (AMD EPYC).", "Of these, the runs added for the analysis of the shells (methods run: r²SCAN) used 13 vCPU-minutes.", "Of these, the runs added for the analysis of the Fermi level (methods run: r²SCAN) used 13 vCPU-minutes.", "A calculation may also rest on runs that weren't added for it."]}}